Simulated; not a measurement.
{"formula": "Pb3SnTe4", "space_group": "P4/mmm", "property": "surface energy and band edges", "of": {"face": "(0 0 1)", "terminations": ["SnTe, with PbTe at 3.20 Å beneath it as cut", "PbTe, with PbTe at 3.25 Å and PbTe at 6.51 Å beneath it as cut"]}, "method": {"name": "r²SCAN+rVV10 on a slab, with HSE06 for the band edges that are marked so", "program": "dft", "known_error": "In our tests on ten faces, ionisation energies were on average 0.4 eV off in HSE06 and 0.8 in r²SCAN, and up to 1.1 and 1.7 too low (MgO), and seven faces' affinities 0.3 and 0.4 eV off on average, and up to 0.9 and 1.2; the surface energy is untested."}, "notes": ["The cut breaks 4.8 Pb–Te (3.22 Å) and 4.8 Sn–Te (3.18 Å) bonds per nm², for the two new faces together.", "The slab's two sides differ, so its energy and stress are their means, and any pair of numbers is in the order of the terminations.", "The slab is bare and stoichiometric. A learned potential (PET-OMat) chose its cut and starting positions, from which r²SCAN+rVV10 relaxed it, with its middle held. A reconstruction may have been missed.", "The remaining notes are on the crystal's structure and ground state.", "Without spin–orbit coupling, the gap in r²SCAN+rVV10 of a compound of Pb, Bi or Po can be far wider than the real one, as it is in PbTe and Bi₂Te₃.", "With spin–orbit coupling a gap in r²SCAN+rVV10 is usually too narrow, so it needn't be nearer the real one than the gap without."], "caution": "Some of these results are doubtful; see the notes after them.", "structure": {"cell": {"a": 4.563, "c": 12.904}, "sites": [["Pb", "1a", 0, 0, 0], ["Pb", "2h", 0.5, 0.5, 0.2508], ["Sn", "1b", 0, 0, 0.5], ["Te", "1c", 0.5, 0.5, 0], ["Te", "1d", 0.5, 0.5, 0.5], ["Te", "2g", 0, 0, 0.2534]], "relaxed_in": "r²SCAN+rVV10", "starting_structure": "a calculated one from the Materials Project", "slab": {"atoms": 16, "thickness_A": 25.8, "surface_cell": {"a": 4.56, "b": 4.56, "gamma": 90.0}}}, "values": {"mean_surface_energy_J_per_m2": 0.34, "ionisation_energy_eV": [4.45, 4.17], "electron_affinity_eV": [3.94, 3.66], "ionisation_energy_hse06_eV": [4.52, 4.24], "electron_affinity_hse06_eV": [3.87, 3.59], "mean_tensile_surface_stress_averaged_over_directions_N_per_m": 0.0, "outer_atoms_move_out_from_slab_middle_A": [{"Sn": -0.17, "Te": 0.01}, {"Pb": -0.14, "Te": -0.02}]}, "ground_state": {"method": "r²SCAN+rVV10", "program": "dft", "energy_above_hull_meV_per_atom": 5, "magnetic_order": "none"}, "notes_on_the_results": {"notes": ["The values leave out spin–orbit coupling, which takes the crystal's gap from 0.51 to 0.00 eV, and can move both band edges. If it inverts the bands, the real face may have states that cross the gap.", "Another cut of this face gives 0.34 J/m², as the mean of its two sides."]}, "run_times": {"this_property": ["The learned potential PET-OMat, first guess at the structure, which DFT may not use (8 atoms): 9 s on 4 vCPUs (Intel Xeon).", "The learned potential PET-OMat, screening and relaxations of candidate slabs, 3 runs (at most 128 atoms): from 29 s (1 face) to 3.4 min (14 faces) on 16 vCPUs, summing to 5.0 min.", "r²SCAN+rVV10 relaxation in a fixed cell, 2 runs (8 k-points, cell with vacuum): 4 s (32 atoms, 4 steps) and 5 s (48 atoms, 6 steps) on one H100 GPU.", "r²SCAN+rVV10 relaxation in a fixed cell, 5 runs (cell with vacuum): from 9 s (8 atoms, 25 k-points, 4 steps) to 66 s (16 atoms, 15 k-points, 7 steps) on 4 vCPUs, summing to 2.5 min.", "r²SCAN+rVV10 relaxation in a fixed cell, 6 runs (cell with vacuum): from 49 s (32 atoms, 8 k-points, 6 steps) to 2.7 min (96 atoms, 4 k-points, 5 steps) on 16 vCPUs (AMD EPYC), summing to 9.1 min.", "r²SCAN+rVV10 single point, 15 runs: from 6 s (8 atoms, 147 k-points) to 48 s (16 atoms, 110 k-points) on 4 vCPUs, summing to 6.0 min.", "r²SCAN+rVV10 single point, 4 runs (cell with vacuum): from 3 s (16 atoms, 49 k-points) to 5 s (48 atoms, 15 k-points) on one H100 GPU, summing to 17 s.", "r²SCAN+rVV10 single point, 9 runs (cell with vacuum): from 19 s (32 atoms, 6 k-points) to 2.6 min (96 atoms, 10 k-points) on 16 vCPUs (AMD EPYC), summing to 9.0 min.", "r²SCAN+rVV10 single point with band energies, 6 runs (cell with vacuum): from 13 s (16 atoms, 49 k-points, bands at 17 k-points) to 4.3 min (96 atoms, 10 k-points, bands at 10 k-points) on 16 vCPUs (AMD EPYC), summing to 12 min.", "r²SCAN+rVV10 single point with band energies, 2 runs (8 atoms, bands at 1 k-point): 6 s (147 k-points) and 7 s (72 k-points) on 4 vCPUs (Intel Xeon 6975P-C).", "HSE06 single point with band energies (8 atoms, 72 k-points, bands at 1 k-point): 33 s on 16 vCPUs (Intel Xeon).", "HSE06 single point, 5 runs (cell with vacuum): from 28 s (8 atoms, 16 k-points) to 43 min (32 atoms, 6 k-points) on 16 vCPUs (AMD EPYC), summing to 1.7 h.", "HSE06 single point (64 atoms, 3 k-points, cell with vacuum): 2.0 h on 32 vCPUs (Intel Xeon).", "Together these used 99 vCPU-hours and 26 s of an H100.", "These runs were for 7 cuts of its faces together."]}}